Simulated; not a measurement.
{"formula": "BeTe", "space_group": "F-43m", "property": "the electronic and static permittivities, Born charges and optical vibrations at Γ", "method": {"name": "the dielectric response, starting from the crystal as relaxed in revPBE+D3", "program": "our DFT code", "run_in": "revPBE+D3", "as_run": ["Our DFT code calculated the response to a field and the vibrations at Γ by perturbation theory in revPBE+D3, for the relaxed crystal. The k-mesh may be coarse for the vibrations. It wasn't refined further, since a small error in their forces would change the static permittivity by under 4%."], "by_quantity": ["birefringence: revPBE+D3, of the electrons alone, at long wavelengths; in size", "refractive index: revPBE+D3, of the electrons alone, at long wavelengths"], "in_general": "Perturbation theory gives the electronic permittivity and, except in most magnets, the Born charges. Where it can't take the ground state's functional, another stands in. Harmonic vibrations give the ions' part. Against measurements, r²SCAN's electronic permittivity was typically 5% off (HSE06's 2%), at worst 31% high or 66% low, and the top frequency 3%. Across 120 crystals, r²SCAN's static permittivity was typically 4% off below 20, and 21% above. Our DFT code gives the electrons' response and force constants. A repeat uses VASP. Our own scripts take slopes where runs give only forces or Berry phases, impose symmetry and sum rules, find the modes, and apply Gonze and Lee's formulas."}, "notes": ["Our DFT code calculated the response to a field and the vibrations at Γ by perturbation theory in revPBE+D3, for the relaxed crystal. The k-mesh may be coarse for the vibrations. It wasn't refined further, since a small error in their forces would change the static permittivity by under 4%."], "structure": {"cell": {"a": 5.544}, "sites": [["Be", "4a", 0, 0, 0], ["Te", "4c", 0.25, 0.25, 0.25]], "relaxed_in": "revPBE+D3", "starting_structure": "a calculated one from the Materials Project"}, "values": {"electronic_permittivity": 7.51, "static_permittivity": 8.4, "refractive_index": 2.74, "birefringence": 0, "lowest_optical_vibration_at_Γ_in_cm⁻¹": 497, "highest_vibration_at_Γ_without_the_longitudinal_shift_in_cm⁻¹": 497, "highest_vibration_at_Γ_with_the_longitudinal_shift_in_cm⁻¹": 524}, "notes_on_the_results": {"notes": ["Electronic permittivity ε∞, with the ions held: 7.51. Well below the gap and above the vibrations, the mean gives a refractive index of 2.740.", "Born charges in e, as means over directions: Be +1.23, Te −1.23.", "Static permittivity, with the ions free and the cell held: 8.35. The ions' part comes from the vibration at 497 cm⁻¹, whose kinetic energy is 93% Be.", "Optical vibrations at Γ, without the longitudinal shift, in cm⁻¹: 497* (×3). Those marked * are infrared-active. With the field that a long polar wave brings, the highest frequency in any direction is 524 cm⁻¹."]}, "run_times": {"this_calculation": ["Our DFT code, revPBE+D3 DFPT Γ-point phonons, permittivity and Born charges with their ground state (2 atoms, 6×6×6 k-mesh, 6×6×6 k-mesh for the field's response in a reduced basis): 21 s on 4 vCPUs (Intel Xeon)."]}}